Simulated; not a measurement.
{"fragment": "CC(O)CHCO", "formula": "C4HO2", "face": "Co(0001)", "about": "Part of a network of reactions for the thermal atomic layer deposition of Co on itself. The slab was cut from the crystal at rev-vdW-DF2's lattice (a = 2.478, c = 4.003 Å), and is 6.0 Å thick, with its lowest 50% of atoms held. It's a magnet in rev-vdW-DF2, with up to 1.7 μB on an atom, and the learned potentials that proposed its structures take no spin. In rev-vdW-DF2's tests of this slab with Cl, CO and an adatom, a finer k-mesh than the energies' moved an energy of adsorption by up to 0.02 eV (1.2%), a wider cell (where the site was the same) by 0.01 eV (0.7%), and more held layers by 0.02 eV (0.9%), where the percentages are of those energies' mean size. r²SCAN+rVV10 makes the clean slab a stronger magnet than rev-vdW-DF2 does (1.80 μB an atom against 1.67), and can stand apart on it: counted from CH₄ and H₂, it puts a C atom 0.67 eV higher, against at most 0.13 on the pure metals without spin.", "method": "Plane-wave PAW DFT. rev-vdW-DF2 made the structures and vibrations, from starts that learned potentials proposed, and r²SCAN+rVV10, optB88-vdW and RPBE are single points on those structures. optB88-vdW is close kin to rev-vdW-DF2, so their agreement shows little, and RPBE has no dispersion, so it binds large fragments too weakly. A star marks what is adsorbed. Each fragment is alone in its cell on a clean face, where a film that grows is crowded and rough. Energies are electronic, with no zero-point energy unless they say so. The slab is Co64, with its lowest 32 atoms held, in a cell of 0.85 nm² by 22.5 Å, with a dipole correction. Its k-mesh is 2×2 shifted for structures and 3×3 shifted for energies, which are extrapolated from a Gaussian smearing of 0.2 eV. Each energy had a search for lower electronic states. rev-vdW-DF2's also tested for a magnet, and the other methods have spin only where it found one. Free molecules and solids were relaxed in rev-vdW-DF2 too, in cells and meshes of their own, and each method has one cutoff for them and the slab. Atoms count as bonded within 1.22 times the sum of their covalent radii plus 0.1 Å, and hollows of different stacking aren't told apart. Wavenumbers are with the slab held still, so by the reduced mass the stretch of a bond to one of its atoms is too low, by up to about half where that atom is much the lighter.", "search": "The learned potential PET-MAD relaxed 112 starts, which were made by docking it at random sites. It then tried 96 changes to the lowest. Another learned potential relaxed 144 more starts. DFT relaxed 5 of the proposed structures.", "known_errors": ["Against 9 binding energies of H, O and small molecules on Ru, Rh and Ir, derived from measurements, the mean absolute error was 0.33 eV (29% of the mean size) in rev-vdW-DF2, 0.49 (43%) in r²SCAN+rVV10, 0.33 (29%) in optB88-vdW and 0.29 (25%) in RPBE. In rev-vdW-DF2, all of them were too strong. RPBE's error is mostly that of NH₃ and two alkanes, which it binds too weakly or not at all. In rev-vdW-DF2, 7 differences between them of over 0.2 eV (0.61 on average) were 25% off, and 100% had the right sign. So rev-vdW-DF2 missed our pass mark (0.2 eV and 25%, with differences under 50% off and 85% right in sign). Trends between faces are barely tested. No measured case had a halogen, a precursor or a large ligand, or was on Mo or a compound.", "A random 75 early fragments were searched again, about three times as hard and from another seed. In rev-vdW-DF2 that found a state over 0.1 eV lower (3% of a mean formation energy) in 6 of them, by at most 0.8 eV. The larger ones among them had had about 50 to 65 starts on PET-MAD, where later ones have 112."], "first_starts_that_became_something_else_on_PET-MAD": {"OCCHCCO*": 2, "OCCCCO* + H*": 1}, "formation_energy_eV": {"reaction": "4 CH4(g) + 2 H2O(g) → CC(O)CHCO* + 9.5 H2(g)", "rev-vdW-DF2": 6.14, "r²SCAN+rVV10": 7.26, "optB88-vdW": 6.14, "RPBE": 8.24, "range": "2.10 eV, 30% of their mean size (1.12 eV without RPBE)", "signs": "agree"}, "in_rev-vdW-DF2": {"bonded": "C to 3 Co (×2); C to 1 Co (×2); O to 1 Co", "bonds_to_the_slab_Å": {"C1–Co(s)": [1.81, 1.85, 1.94], "C2–Co(s)": [2.05], "C4–Co(s)": [2.18], "C6–Co(s)": [1.98, 2.15, 2.18], "O7–Co(s)": [1.95]}, "own_bonds_Å": {"C1–C2": 1.48, "C2–O3": 1.28, "C2–C4": 1.46, "C4–H5": 1.09, "C4–C6": 1.44, "C6–O7": 1.28}, "bader_charge_e": -1.44, "bader_charges_e": {"C1": -0.52, "C2": 0.73, "O3": -1.06, "C4": -0.12, "H5": 0.08, "C6": 0.47, "O7": -1.03}, "work_function_eV": {"clean": 5.21, "with_it": 5.32}, "d_band_centre_of_the_bonded_atoms_when_clean_eV": -1.39, "moment_of_the_cell_μB": {"clean": 106.89, "with_it": 103.77}, "largest_move_of_a_slab_atom_Å": 0.14, "wavenumbers_cm-1": "95 122 165 205 252 325 365 437 475 504 581 613 641 778 943 1034 1151 1189 1367 1395 3073", "poses_and_their_eV_above_it_on_the_structures_mesh": [["C to 3 Co; C to 1 Co (×2); O to 2 Co; C to 2 Co; O to 1 Co", -0.03], ["C to 3 Co (×2); C to 1 Co (×2); O to 2 Co; O to 1 Co", -0.03], ["C to 3 Co (×2); C to 1 Co (×2); O to 1 Co", 0.0], ["C to 3 Co (×2); C to 1 Co; O to 1 Co", 0.01], ["C to 3 Co (×2); C to 1 Co; O to 2 Co", 0.07]], "structure_Å": "C1 0.00 0.00 1.15; C2 1.23 -0.20 1.94; O3 1.70 -1.39 2.11; C4 1.93 1.06 2.17; H5 2.66 1.19 2.97; C6 1.18 2.15 1.61; O7 1.22 3.38 1.98; Co(s) -1.24 -0.71 0.04; Co(s) 1.33 -0.75 -0.04; Co(s) 0.02 1.54 0.12; Co(s) 2.56 1.44 0.11; Co(s) 1.28 3.68 0.05"}, "run_times": ["a search for a fragment's poses with the learned potential PET-MAD (71 atoms): 588 s on 16 vCPUs (AMD EPYC).", "relaxations with a learned potential, and not DFT (71 atoms): 21 s on one shared H100.", "rev-vdW-DF2 relaxation of a slab, 6 runs (64 to 71 atoms): 82 to 593 s each on 16 vCPUs (AMD EPYC, Intel Xeon).", "rev-vdW-DF2 single point on a slab, with a search for lower electronic states, 4 runs (64 to 71 atoms): 138 to 294 s each on 16 vCPUs (AMD EPYC, Intel Xeon).", "r²SCAN+rVV10 single point on a slab, with a search for lower electronic states, 2 runs (64 to 71 atoms): 241 to 952 s each on 16 vCPUs (AMD EPYC, Intel Xeon).", "optB88-vdW single point on a slab, with a search for lower electronic states, 2 runs (64 to 71 atoms): 201 to 277 s each on 16 vCPUs (AMD EPYC, Intel Xeon).", "RPBE single point on a slab, with a search for lower electronic states, 2 runs (64 to 71 atoms): 124 to 172 s each on 16 vCPUs (AMD EPYC).", "rev-vdW-DF2 force constants of an adsorbate by finite differences in the DFT code, 2 runs (71 atoms): 403 to 455 s each on 16 vCPUs (AMD EPYC, Intel Xeon)."]}